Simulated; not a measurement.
{"material": "amorphous SiO₂/largely crystalline HfO₂ with an oxide layer of 50% Dy and 50% Mg", "family": "dipole layers between amorphous silica and largely crystalline hafnia", "design": {"dopant": "Mg", "codopant": "Dy", "share": 50}, "added_cations_1e14_per_cm2": {"Dy": 3.63, "Mg": 3.63}, "method": "Learned potentials made this structure. NEP89 quenched the two films, and PET-MAD relaxed them, and then, with every mass set to 25 u, melted the middle of the stack at 5000 K, held it at 3200 K for 4.5 ps, cooled it to 1400 K in 9 ps and then to 100 K, and relaxed it. r²SCAN in our DFT code at 500 eV (PAW, Γ point, dipole correction) then relaxed it for up to 12 steps, towards 0.12 eV/Å. Atoms tagged 0 stayed where the potentials put them, and those tagged 2 moved as one body. The undoped stacks' and crystalline oxides' values were calculated beforehand in our DFT code, with the same PAW files. A threshold shift is the vacuum step of a blank, which is the same stack with a layer of HfO₂, less this stack's. The learned potential is poor for open 4f shells, so it melted Y in place of Dy, and only the DFT relaxation tells the two apart. There Dy is trivalent, with its 4f electrons held in the core, so their levels are left out of the gap.", "check_against_measurements": "This method missed its check: for six elements, differences between mean shifts were 0.32 V off, where 0.25 was allowed and predicting no change gives 0.44. That supports a large change's direction, and not its size. The other quantities are unchecked. Measured with Dy alone, in other stacks: about −0.25 V from a 1 nm cap, of which an unknown share reached the interface (Van Elshocht et al., Journal of Vacuum Science and Technology B 27, 209, 2009).", "limits": "There is no silicon channel, gate metal or fixed charge, and the layer was put at the interface by hand. The potentials have no explicit long-range electrostatics. PET-MAD's energies favour large dipoles more than r²SCAN's do, so it probably exaggerates differences between layers. The slab's free faces can set its gap. The melt's height is fixed by an assumed volume for each oxide, which the added thickness mostly repeats.", "note": "This is one small glass. Its step scatters from glass to glass by 0.6 to 1.2 V, depending on the layer, so only the mean of many is a prediction. A state's shares are as our DFT code divides it among the atoms, and another division would give other shares.", "caution": "Some of these results are doubtful; see the notes after them.", "zero_of_the_shifts": "The blank only adds HfO₂ to HfO₂, which should shift nothing, yet its vacuum step lies 0.26 ± 0.05 V from that of the stack with no layer, for an unknown cause. So the zero of these shifts is unsure by about that much, and those from the blank were mostly more negative than the measured ones.", "threshold_shift_of_all_cells_V": {"mean": -0.388, "standard_error": 0.078, "cells": 128, "mean_from_the_stack_with_no_layer": -0.124}, "r2SCAN": {"vacuum_step_hafnia_less_silica_eV": -1.833, "slab_gap_eV": 3.969, "highest_filled_state_shares": {"Si": 0.01, "O": 0.95, "Hf": 0.02, "Mg": 0.0, "Dy": 0.02}, "lowest_empty_state_shares": {"Si": 0.0, "O": 0.4, "Hf": 0.6, "Mg": 0.0, "Dy": 0.0}, "threshold_shift_V": -0.033, "largest_force_left_eV_per_angstrom": 0.077, "dopants": {"Dy": {"effective_coordination_number": 5.39, "oxygen_bond_angstrom": 2.275, "share_of_its_oxygens_on_Si": 0.59, "share_of_its_oxygens_on_Hf": 0.53}, "Mg": {"effective_coordination_number": 4.76, "oxygen_bond_angstrom": 2.032, "share_of_its_oxygens_on_Si": 0.62, "share_of_its_oxygens_on_Hf": 0.57}}, "Si_O_Si_bridges": 38, "oxygens_on_one_Si": 20, "O_O_bonds": 0}, "structure_from_the_learned_potentials": {"cell_angstrom": [10.5, 10.5, 29.0], "elements": "Si O O O O Si O Si O O O O O O O O Si O O O O Si Si O Si Si Si Si O O O O O O O O O Si O O O Si Si O O O Si O Si Si Si Si O O Si O O O O O O O Si Si O O Si Si O Si O O O O O O O Hf O O O O O O Hf Hf Hf Hf Hf Hf Hf O O Hf Hf Hf Hf Hf Hf Hf Hf Hf Hf O O O O O Hf O O O Hf O O Hf O O O O O O O O O O O O O Hf O O Hf O O O O O Hf O O O O O Mg Dy O Dy Mg O Dy Mg Dy O O O O O Mg O O O", "tags": "000001100110010111111111100010001000000110111110011101001001010011111110221112121112121112222121111112212212211121221112221222122211222211122112111111111111111111", "positions_angstrom": [[9.438, 1.567, 7.55], [3.667, 6.087, 7.709], [10.252, 8.343, 5.929], [7.912, 2.169, 7.703], [0.241, 3.894, 8.831], [0.894, 7.102, 11.394], [2.302, 0.624, 19.314], [0.986, 3.529, 7.457], [6.335, 0.138, 7.464], [8.013, 0.241, 15.252], [5.398, 1.494, 12.031], [3.45, 8.221, 9.232], [4.907, 9.695, 5.572], [1.56, 2.117, 11.079], [9.073, 8.654, 8.429], [1.51, 0.204, 13.726], [2.008, 6.384, 17.236], [4.079, 9.717, 12.145], [1.227, 5.918, 10.351], [3.227, 8.236, 14.202], [1.972, 8.183, 11.9], [7.625, 9.522, 14.203], [6.38, 1.888, 18.996], [0.288, 6.353, 12.736], [10.386, 5.093, 9.828], [6.342, 1.71, 7.819], [2.511, 9.424, 8.642], [1.383, 8.343, 6.133], [8.595, 9.858, 12.862], [2.467, 2.821, 7.58], [5.47, 8.047, 7.513], [5.261, 2.635, 7.003], [7.841, 7.99, 14.638], [9.355, 0.16, 6.769], [1.267, 4.969, 6.783], [10.402, 2.577, 6.694], [9.43, 6.233, 9.169], [3.481, 10.419, 5.984], [10.253, 1.352, 8.944], [1.735, 10.312, 9.747], [5.318, 6.392, 9.601], [2.72, 5.62, 6.463], [4.931, 0.279, 13.053], [9.691, 4.506, 11.213], [5.88, 1.925, 9.371], [4.32, 6.943, 12.341], [8.102, 1.845, 14.827], [7.583, 8.795, 6.184], [6.082, 9.27, 6.649], [6.361, 2.183, 10.874], [3.483, 8.282, 12.595], [9.002, 7.702, 9.748], [2.229, 6.995, 5.699], [10.189, 0.433, 11.375], [9.071, 9.065, 6.84], [2.196, 9.582, 5.414], [9.06, 2.666, 15.868], [1.453, 8.596, 7.739], [3.56, 4.339, 5.796], [7.718, 7.589, 10.661], [3.37, 10.364, 7.624], [10.258, 8.108, 10.802], [4.518, 7.212, 8.521], [3.714, 2.834, 6.483], [6.055, 5.488, 13.607], [8.699, 5.32, 13.696], [8.786, 0.82, 12.117], [9.944, 4.886, 12.781], [4.068, 1.036, 14.17], [0.757, 1.048, 10.215], [6.385, 3.725, 11.36], [3.457, 1.497, 5.553], [0.296, 9.8, 21.56], [3.801, 2.026, 21.768], [0.229, 8.603, 14.479], [0.409, 3.882, 13.627], [7.33, 8.281, 17.936], [7.3, 0.554, 23.148], [5.445, 4.552, 15.9], [7.295, 9.799, 21.561], [2.005, 3.737, 19.878], [5.505, 5.643, 19.388], [0.237, 3.5, 17.754], [5.547, 6.96, 23.579], [7.305, 4.701, 19.277], [3.799, 0.552, 23.147], [6.998, 5.757, 15.39], [7.258, 9.594, 19.458], [1.868, 9.344, 15.285], [2.048, 8.391, 22.044], [9.048, 3.144, 22.064], [9.046, 4.518, 23.533], [2.049, 1.704, 23.584], [9.156, 7.125, 17.807], [5.548, 8.39, 22.044], [0.426, 9.737, 19.309], [0.287, 4.014, 15.739], [1.757, 1.787, 17.719], [5.475, 7.22, 17.915], [3.864, 4.324, 19.268], [3.746, 9.742, 19.383], [7.297, 5.81, 23.158], [3.797, 5.811, 23.158], [5.567, 8.556, 19.956], [9.047, 6.959, 23.579], [5.546, 9.765, 23.511], [2.109, 7.821, 16.618], [2.046, 4.518, 23.533], [5.549, 3.142, 22.065], [6.14, 9.888, 13.661], [7.299, 5.783, 17.536], [10.48, 0.949, 18.354], [0.297, 5.81, 23.157], [3.378, 5.931, 18.07], [3.796, 4.55, 21.579], [0.299, 0.554, 23.147], [8.992, 5.921, 19.453], [7.778, 1.024, 19.19], [6.611, 2.446, 14.645], [0.297, 4.552, 21.577], [5.547, 4.518, 23.532], [7.298, 4.552, 21.578], [2.073, 8.611, 19.895], [0.298, 2.029, 21.768], [9.051, 9.763, 23.512], [2.046, 6.96, 23.577], [5.638, 3.075, 19.934], [3.798, 7.274, 21.762], [0.297, 7.273, 21.76], [9.048, 8.389, 22.044], [5.529, 7.046, 15.913], [9.011, 3.405, 19.845], [2.05, 3.142, 22.064], [9.049, 1.702, 23.586], [7.297, 7.273, 21.761], [7.3, 2.028, 21.769], [3.616, 2.927, 17.85], [7.013, 2.997, 17.962], [0.151, 4.605, 19.481], [5.551, 1.703, 23.586], [2.049, 9.765, 23.512], [4.271, 8.739, 17.8], [9.069, 8.85, 19.951], [3.793, 9.799, 21.559], [5.713, 3.543, 13.22], [2.091, 2.201, 13.288], [0.742, 6.166, 18.272], [4.475, 2.666, 15.736], [0.294, 9.545, 12.754], [3.791, 3.732, 13.875], [6.276, 6.137, 11.391], [9.61, 7.097, 14.431], [4.027, 5.93, 14.527], [7.767, 1.35, 11.012], [8.853, 1.884, 13.339], [1.697, 2.65, 15.681], [1.86, 5.355, 15.95], [10.311, 8.708, 17.737], [9.028, 2.209, 18.017], [2.288, 0.272, 16.639], [5.389, 0.612, 18.925], [9.429, 6.019, 16.11]]}, "structure_after_r2SCAN": {"cell_angstrom": [10.5, 10.5, 29.0], "elements": "Si O O O O Si O Si O O O O O O O O Si O O O O Si Si O Si Si Si Si O O O O O O O O O Si O O O Si Si O O O Si O Si Si Si Si O O Si O O O O O O O Si Si O O Si Si O Si O O O O O O O Hf O O O O O O Hf Hf Hf Hf Hf Hf Hf O O Hf Hf Hf Hf Hf Hf Hf Hf Hf Hf O O O O O Hf O O O Hf O O Hf O O O O O O O O O O O O O Hf O O Hf O O O O O Hf O O O O O Mg Dy O Dy Mg O Dy Mg Dy O O O O O Mg O O O", "tags": "000001100110010111111111100010001000000110111110011101001001010011111110221112121112121112222121111112212212211121221112221222122211222211122112111111111111111111", "positions_angstrom": [[9.438, 1.567, 7.55], [3.667, 6.087, 7.709], [10.252, 8.343, 5.929], [7.912, 2.169, 7.703], [0.241, 3.894, 8.831], [0.974, 7.099, 11.315], [2.426, 0.664, 19.144], [0.986, 3.529, 7.457], [6.335, 0.138, 7.464], [8.134, 0.255, 15.149], [5.525, 1.497, 12.007], [3.45, 8.221, 9.232], [4.907, 9.695, 5.572], [1.615, 2.176, 10.988], [9.073, 8.654, 8.429], [1.642, 0.214, 13.567], [2.151, 6.407, 17.047], [4.217, 9.712, 12.019], [1.268, 5.904, 10.28], [3.345, 8.256, 14.062], [2.084, 8.152, 11.793], [7.734, 9.518, 14.122], [6.502, 1.917, 18.73], [0.357, 6.343, 12.652], [10.404, 5.104, 9.797], [6.342, 1.71, 7.819], [2.511, 9.424, 8.642], [1.383, 8.343, 6.133], [8.666, 9.847, 12.767], [2.467, 2.821, 7.58], [5.47, 8.047, 7.513], [5.261, 2.635, 7.003], [7.982, 7.99, 14.568], [9.355, 0.16, 6.769], [1.267, 4.969, 6.783], [10.402, 2.577, 6.694], [9.43, 6.233, 9.169], [3.481, 10.419, 5.984], [10.253, 1.352, 8.944], [1.768, 10.323, 9.746], [5.359, 6.377, 9.551], [2.72, 5.62, 6.463], [5.035, 0.251, 12.984], [9.699, 4.506, 11.161], [5.852, 1.893, 9.355], [4.437, 6.936, 12.227], [8.202, 1.855, 14.706], [7.583, 8.795, 6.184], [6.082, 9.27, 6.649], [6.453, 2.152, 10.808], [3.603, 8.279, 12.462], [9.043, 7.714, 9.745], [2.229, 6.995, 5.699], [10.269, 0.447, 11.321], [9.071, 9.065, 6.84], [2.196, 9.582, 5.414], [9.187, 2.683, 15.707], [1.453, 8.596, 7.739], [3.56, 4.339, 5.796], [7.784, 7.617, 10.692], [3.37, 10.364, 7.624], [10.337, 8.12, 10.752], [4.518, 7.212, 8.521], [3.714, 2.834, 6.483], [6.146, 5.449, 13.458], [8.787, 5.301, 13.65], [8.847, 0.798, 12.013], [10.01, 4.88, 12.705], [4.158, 1.002, 14.091], [0.808, 1.083, 10.17], [6.53, 3.697, 11.257], [3.457, 1.497, 5.553], [0.431, 9.822, 21.302], [3.935, 2.049, 21.51], [0.35, 8.63, 14.332], [0.507, 3.868, 13.487], [7.461, 8.312, 17.696], [7.434, 0.576, 22.891], [5.527, 4.6, 15.769], [7.43, 9.822, 21.304], [2.137, 3.753, 19.642], [5.662, 5.664, 19.157], [0.365, 3.522, 17.562], [5.682, 6.983, 23.322], [7.445, 4.723, 19.029], [3.933, 0.575, 22.889], [7.1, 5.754, 15.2], [7.385, 9.624, 19.199], [1.99, 9.378, 15.13], [2.182, 8.414, 21.786], [9.183, 3.167, 21.806], [9.181, 4.541, 23.275], [2.184, 1.726, 23.326], [9.3, 7.17, 17.604], [5.683, 8.413, 21.786], [0.57, 9.764, 19.06], [0.412, 4.059, 15.577], [1.878, 1.833, 17.547], [5.599, 7.248, 17.676], [4.001, 4.356, 19.042], [3.869, 9.775, 19.12], [7.432, 5.833, 22.901], [3.932, 5.833, 22.9], [5.695, 8.59, 19.703], [9.182, 6.982, 23.321], [5.681, 9.787, 23.253], [2.257, 7.835, 16.426], [2.18, 4.541, 23.275], [5.683, 3.165, 21.807], [6.231, 9.855, 13.612], [7.464, 5.816, 17.299], [10.601, 0.983, 18.163], [0.432, 5.832, 22.899], [3.527, 5.965, 17.869], [3.93, 4.573, 21.321], [0.433, 0.576, 22.889], [9.122, 5.946, 19.234], [7.897, 1.05, 18.926], [6.709, 2.452, 14.563], [0.431, 4.574, 21.32], [5.682, 4.541, 23.275], [7.433, 4.575, 21.32], [2.218, 8.623, 19.635], [0.433, 2.051, 21.511], [9.185, 9.786, 23.254], [2.181, 6.982, 23.32], [5.779, 3.092, 19.687], [3.932, 7.297, 21.504], [0.431, 7.296, 21.503], [9.183, 8.412, 21.786], [5.644, 7.075, 15.686], [9.136, 3.425, 19.604], [2.184, 3.165, 21.806], [9.183, 1.725, 23.328], [7.432, 7.296, 21.503], [7.434, 2.051, 21.512], [3.748, 2.943, 17.668], [7.134, 3.032, 17.707], [0.282, 4.641, 19.253], [5.685, 1.726, 23.328], [2.183, 9.788, 23.255], [4.419, 8.778, 17.543], [9.197, 8.853, 19.687], [3.928, 9.821, 21.301], [5.814, 3.508, 13.091], [2.216, 2.222, 13.169], [0.906, 6.207, 18.108], [4.59, 2.687, 15.591], [0.411, 9.559, 12.622], [3.912, 3.727, 13.736], [6.376, 6.093, 11.292], [9.752, 7.118, 14.321], [4.13, 5.94, 14.386], [7.837, 1.282, 10.878], [8.892, 1.898, 13.199], [1.823, 2.665, 15.519], [2.027, 5.36, 15.777], [10.459, 8.752, 17.484], [9.163, 2.233, 17.801], [2.387, 0.272, 16.526], [5.511, 0.644, 18.66], [9.705, 6.009, 15.978]]}, "notes_on_the_results": {"known_limit": "Where our DFT code holds a lanthanide's 4f shell in the core, it uses pslibrary's PAW files with an added f projector. That projector was set by agreement with VASP, so a repeat in VASP isn't wholly independent. "}, "run_times": ["melt and quench of 2 cells with the learned potential PET-MAD, 64 runs (162 atoms): 2,444 to 7,464 s each on 4 vCPUs (AMD EPYC, Intel Xeon).", "r²SCAN relaxation in our DFT code, 128 runs (162 atoms): 111 to 1,557 s each on 16 vCPUs (AMD EPYC, Intel Xeon).", "HSE06 single point in our DFT code, 4 runs (162 atoms): 434 to 1,188 s each on 16 vCPUs (AMD EPYC, Intel Xeon)."]}